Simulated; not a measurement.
{"formula": "Ca6CuGa5", "space_group": "Cmmm", "property": "relaxed structure and formation energy", "method": {"name": "r²SCAN", "program": "dft", "known_error": "On alloys and other crystals with few anions or none in our tests, it missed measured formation enthalpies by 0.05 eV per atom and volumes by 1.5% on average. Its competing phases and elements may have used any of our builds. Put on one zero, their energies agreed within 0.13 meV per atom in nine of ten, but about one magnetic run in fifty ended in another state."}, "notes": ["A learned potential took the relaxation's first steps, and DFT finished it. No distortion of lower symmetry was looked for, except any that an order of spins or orbitals brings, so the crystal may be unstable against one.", "The hull is built from a list of measured and predicted phases of these elements, in the same method. Most of those were relaxed by a learned potential and then loosely by DFT, which in a few left the potential's cell as it was.", "In our tests the cohesive energies of 22 transition metals missed by 0.4 eV per atom on average, and a compound carries its elements' errors in proportion.", "The states at the Fermi level are averaged over about 0.1 eV.", "A label such as Ca1 counts that element's sites, in the structure's order.", "The formation energy is relative to fcc Ca, fcc Cu and α-Ga.", "Our list of phases has no other structure of this formula, so none was compared."], "values": {"formation_energy_eV_per_atom": -0.396, "energy_above_hull_meV_per_atom": 80, "cohesive_energy_eV_per_atom": 2.95, "band_gap_eV": 0.0, "states_at_fermi_level_per_eV_per_atom": 0.56, "unenhanced_sommerfeld_coefficient_mJ_per_K2_per_mol_of_atoms": 1.33, "density_g_per_cm3": 3.77, "volume_Å3_per_atom": 23.92, "magnetic_order": "none", "dimensions_of_bonding": 3, "is_polar": false, "nearest_neighbours_Å": {"Ca–Cu": 3.11, "Ca–Ga": 3.12}, "neighbours": {"Ca1": "2 Cu at 3.13 Å, 6 Ga (2 at 3.16, 2 at 3.17 and 2 at 3.18 Å) and 6 Ca (5 at 3.59 and 1 at 3.70 Å)", "Ca2": "1 Cu at 3.11 Å, 7 Ga at 3.12 to 3.16 Å and 6 Ca at 3.59 to 3.68 Å", "Cu": "8 Ca (4 at 3.11 and 4 at 3.13 Å) [cube]", "Ga1": "8 Ca (4 at 3.12 and 4 at 3.16 Å) [cube]", "Ga2": "8 Ca (6 at 3.14 and 2 at 3.17 Å)", "Ga3": "8 Ca (4 at 3.15, 2 at 3.16 and 2 at 3.18 Å)"}, "shortest_distances_of_other_pairs_Å": {"Ga–Ga": 3.56, "Cu–Ga": 3.65}, "lowest_mixture_of_other_formulas": [{"formula": "Ca8Ga7", "space_group": "P2_13", "share_of_atoms": 0.804, "formation_energy_eV_per_atom": -0.519, "structure_is_by_analogy": true}, {"formula": "Ca3Cu4Ga2", "space_group": "C2/m", "share_of_atoms": 0.107, "formation_energy_eV_per_atom": -0.309, "structure_is_from": "OQMD"}, {"formula": "Ca2Cu2Ga", "space_group": "Immm", "share_of_atoms": 0.089, "formation_energy_eV_per_atom": -0.297, "structure_is_from": "the Materials Project"}], "energy_above_that_mixture_meV_per_atom": 80}, "structure": {"cell": {"a": 5.121, "b": 15.378, "c": 7.292}, "sites": [["Ca", "4k", 0, 0, 0.246], ["Ca", "8n", 0, 0.3359, 0.2488], ["Cu", "2b", 0.5, 0, 0], ["Ga", "2c", 0.5, 0, 0.5], ["Ga", "4i", 0, 0.1696, 0], ["Ga", "4j", 0, 0.1682, 0.5]], "relaxed_in": "r²SCAN", "before_relaxation": {"source": "a calculated one from the Alexandria database", "space_group": "P2/m", "cell": {"a": 5.143, "b": 7.392, "c": 8.108, "beta": 107.5}, "sites": [["Ca", "2i", 0, 0.2462, 0], ["Ca", "4o", 0.3422, 0.2494, 0.6727], ["Cu", "1d", 0.5, 0, 0], ["Ga", "1e", 0.5, 0.5, 0], ["Ga", "2m", 0.1597, 0, 0.3445], ["Ga", "2n", 0.1615, 0.5, 0.3371]]}}, "notes_on_the_results": {"notes": ["The crystal's relaxation began in space group P2/m with 12 atoms in the primitive cell, and ended within 0.03 Å of the higher symmetry of space group Cmmm.", "No lower state came from starting with parallel or opposed spins."]}, "run_times": {"relaxation_and_ground_state": ["The learned potential PET-MAD, first guess at the structure, which DFT may not use (12 atoms): 11 s on 4 vCPUs (AMD EPYC).", "r²SCAN single point, 3 runs (12 atoms): from 20 s (150 k-points, light settings) to 26 s (40 k-points, spin-polarised) on 4 vCPUs (AMD EPYC), summing to 68 s.", "r²SCAN single point, 7 runs (spin-polarised, light settings): from 11 s (12 atoms, 120 k-points) to 27 s (24 atoms, 75 k-points) on 16 vCPUs (AMD EPYC), summing to 1.9 min.", "r²SCAN relaxation, 2 runs (12 atoms): 22 s (144 k-points, 8 steps) and 23 s (300 k-points, 4 steps) on 16 vCPUs (AMD EPYC).", "r²SCAN single point with band energies (12 atoms, 162 k-points, bands at 248 k-points): 19 s on 16 vCPUs (AMD EPYC).", "Together these used 52 vCPU-minutes."]}}